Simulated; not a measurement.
{"formula": "Ba2MgBi2", "space_group": "Cmc2_1", "property": "point defect", "of": {"defect": "O on Bi's site", "site": ["Bi", "4a", 0, 0.1686, 0.7278]}, "method": {"name": "HSE06 supercell at one k-point, with the atoms held where r²SCAN+rVV10 left them after a search in PBEsol, and corrected for its size", "program": "VASP 6.6.1, with our DFT code for the band gap and the permittivities, and pydefect 0.10.1 for the correction"}, "notes": ["Charges from +1 to −1 were calculated, in a supercell of 50 atoms whose images lie 12.9 Å apart. There, at one mean-value k-point, away from Γ, VASP relaxed 13 defect structures with PBEsol, and then, with r²SCAN+rVV10, the best at each charge that the defect held. A relaxation stops, often at its first step in the second functional, once it is predicted to gain under 4 meV more in the first or 8 meV in the second, and that gain is counted. One that runs out of steps may have up to 50 meV left. The size correction (after Kumagai and Oba) uses a static permittivity of 16.1 to 16.4 by axis. Of two sites it is on the one that is lowest at a charge of +1, by 0.10 eV in PBEsol. Its other charges were started only there, and on another site its levels may differ.", "Only the nearest neighbours are listed, so longer bonds may be left out.", "The remaining notes are on the crystal's structure and ground state.", "The ground state's two gaps alone don't show whether spin–orbit coupling has inverted the bands.", "Without spin–orbit coupling, the gap in r²SCAN+rVV10 of a compound of Pb, Bi or Po can be far wider than the real one, as it is in PbTe and Bi₂Te₃.", "With spin–orbit coupling a gap in r²SCAN+rVV10 is usually too narrow, unless the bands are inverted, so it needn't be nearer the real one than the gap without."], "caution": "Some of these results are doubtful; see the notes after them.", "values": {"host_band_gap_eV": 0.95, "stable_charges": [1, 0, -1], "transition_levels": [{"charges": "+1/0", "above_valence_band_eV": 0.51, "below_conduction_band_eV": 0.44}, {"charges": "0/-1", "above_valence_band_eV": 0.94, "below_conduction_band_eV": 0.02}]}, "structure": {"cell": {"a": 4.996, "b": 18.659, "c": 8.538}, "sites": [["Ba", "4a", 0, 0.0325, 0], ["Ba", "4a", 0, 0.205, 0.3254], ["Mg", "4a", 0, 0.4076, 0.148], ["Bi", "4a", 0, 0.1686, 0.7278], ["Bi", "4a", 0, 0.4372, 0.7929]], "relaxed_in": "r²SCAN+rVV10", "starting_structure": "a calculated one from the Open Quantum Materials Database"}, "ground_state": {"method": "r²SCAN+rVV10", "program": "our DFT code", "energy_above_hull_meV_per_atom": 0, "magnetic_order": "none"}, "notes_on_the_results": {"notes": ["VASP then ran HSE06 on three of the defect's structures and on the perfect cell, with the atoms held. Those are the states that were stable in r²SCAN or might become so, and the hybrid hasn't tested any other charge. The valence-band top is the perfect cell's highest level, moved by r²SCAN's step from its k-point to the true top, and the gap of 1.0 eV is HSE06's by our DFT code. These values leave out spin–orbit coupling, which narrows the ground state's gap by 0.42 eV.", "As the Fermi level rises through the gap, the defect's charge goes from +1 to 0, then −1. (+1/0) lies 0.51 eV above the valence-band top and 0.44 eV below the conduction-band bottom. (0/−1) lies 0.94 eV above the valence-band top and 0.02 eV below the conduction-band bottom.", "Counting from the valence-band top, the study from r²SCAN+rVV10's energies, in the same gap, has (+1/0) at 0.45 eV.", "At a charge of +1, it has 2 Mg at 2.05 Å and 2 Ba at 2.86 to 2.95 Å, where Bi had 2 Mg at 2.95 Å and 4 Ba at 3.44 to 3.54 Å (of which 2 Ba are now 4.74 to 4.79 Å away), and lies 1.3 Å off the site. At a charge of 0, with one unpaired electron and 68% of the atoms' spin on one Mg, three Bi and three Ba, it has 1 Mg at 1.94 Å and 3 Ba at 2.65 to 2.70 Å, where Bi had 2 Mg at 2.95 Å and 4 Ba at 3.44 to 3.54 Å (of which 1 Ba is now 4.70 Å away and 1 Mg is now 4.19 Å away), and lies 1.2 Å off the site, and 2 Ba atoms have moved 1.0 Å towards the defect's site. At a charge of −1, it has 1 Mg at 1.94 Å and 3 Ba at 2.63 to 2.67 Å, where Bi had 2 Mg at 2.95 Å and 4 Ba at 3.44 to 3.54 Å (of which 1 Ba is now 4.74 Å away and 1 Mg is now 4.10 Å away), and lies 1.3 Å off the site, and 2 Ba atoms have moved 1.0 to 1.1 Å towards the defect's site.", "The level (0/−1) lies so near the conduction-band bottom that the charge −1 may not be stable.", "Another form of this crystal is 3 meV per atom lower, so this one may be unstable to a distortion that this supercell can't hold."], "on_the_method": {"known_error": "Twenty donors' levels were 0.13 eV from measured ones on average, but the eight deeper than 0.1 eV were 0.3 off and the worst 1.2."}}, "run_times": {"this_property": ["Our DFT code, r²SCAN single point, 2 runs (10 atoms): 17 s (24 k-points) and 34 s (144 k-points) on 4 vCPUs (AMD EPYC).", "Our DFT code, r²SCAN single point with band energies (10 atoms, 60 k-points, bands at 102 k-points): 25 s on 16 vCPUs (AMD EPYC).", "Our DFT code, r²SCAN single point with band energies (10 atoms, 60 k-points, bands at 11 k-points): 23 s on 4 vCPUs (AMD EPYC).", "Our DFT code, HSE06 single point with band energies (10 atoms, 48 k-points, bands at 2 k-points): 2.0 min on 32 vCPUs (AMD EPYC).", "Our DFT code, r²SCAN single point with band energies (10 atoms, 48 k-points, bands at 4 k-points): 14 s on 4 vCPUs (Intel Xeon).", "Our DFT code, r²SCAN DFPT Γ-point phonons, permittivity and Born charges with their ground state (10 atoms, 60 k-points, 540-point k-mesh for the density and further k-points of its own for the field's response): 3.2 min on 16 vCPUs (AMD EPYC).", "pydefect, finite-size charge corrections, 14 runs: 2 to 3 s each on 4 vCPUs (AMD EPYC), summing to 32 s.", "Its runs, timed or not, include those on the perfect crystal, and the semilocal search for the defect's structures."]}}